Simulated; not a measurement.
{"series": "abstraction by a radical, as the crystal changes (reaction: H(g) + H* → H₂(g); face: (111); cover of the other sites: H)", "what_changes": "the crystal", "about": "These values are gathered from the members' own records, and the series may have further members that aren't given here. A pair of members is compared in the methods that have both. The methods disagree on it if two put it in opposite orders, each by more than any stated margin, and it's otherwise too close to tell if one is within that margin. Signs are counted likewise. A percentage is null where the mean size is within the margin. Agreement between methods doesn't show that they're right.", "quantities": [{"quantity": "the largest rise on the whole way from the reactants to the products, any desorption included, in eV", "methods_and_checks": ["Plane-wave PAW DFT on slabs in the DFT code, with no zero-point terms. A learned potential proposed the structures, r²SCAN+rVV10 converged them, and any other method is a single point on those. This sort of step missed our check against measurements. Against 3 measured activation energies for an H atom to take hydrogen from silicon or diamond, with zero-point terms added and the lowest of our mechanisms for each, r²SCAN+rVV10 was off by 0.15 eV on average (131% of their mean size), and too low in each. Most of that error is diamond's, as silicon has almost no barrier. RPBE has no dispersion term, so can put a state that dispersion binds, as it does a large adsorbed molecule, far too high. The methods' agreement is therefore also counted without it. A value “on a cluster” is a hybrid's on the slab, corrected to the named method on a cluster that is cut from it, and so isn't independent of that hybrid's."], "members": [{"member": "Ge, at a surface Ge atom", "note": "No saddle was found.", "r²SCAN+rVV10": 0.0}, {"member": "Si, at a surface Si atom", "note": "No saddle was found.", "r²SCAN+rVV10": 0.0}, {"member": "diamond, at a surface C atom", "r²SCAN+rVV10": 0.08, "CCSD(T) on a cluster": 0.31, "HSE06-D3(BJ)": 0.14, "rev-vdW-DF2": 0.07, "RPBE": 0.09, "ωB97M-V on a cluster": 0.28}]}, {"quantity": "the reaction energy, in eV", "methods_and_checks": ["Plane-wave PAW DFT on slabs in the DFT code, with no zero-point terms. A learned potential proposed the structures, r²SCAN+rVV10 converged them, and any other method is a single point on those. This sort of step missed our check against measurements. Against 3 measured activation energies for an H atom to take hydrogen from silicon or diamond, with zero-point terms added and the lowest of our mechanisms for each, r²SCAN+rVV10 was off by 0.15 eV on average (131% of their mean size), and too low in each. Most of that error is diamond's, as silicon has almost no barrier. RPBE has no dispersion term, so can put a state that dispersion binds, as it does a large adsorbed molecule, far too high. The methods' agreement is therefore also counted without it. A value “on a cluster” is a hybrid's on the slab, corrected to the named method on a cluster that is cut from it, and so isn't independent of that hybrid's."], "members": [{"member": "Ge, at a surface Ge atom", "r²SCAN+rVV10": -1.5, "CCSD(T) on a cluster": -1.44, "HSE06-D3(BJ)": -1.39, "rev-vdW-DF2": -1.7, "RPBE": -1.63, "ωB97M-V on a cluster": -1.45}, {"member": "Si, at a surface Si atom", "r²SCAN+rVV10": -1.18, "CCSD(T) on a cluster": -1.13, "HSE06-D3(BJ)": -1.1, "rev-vdW-DF2": -1.28, "RPBE": -1.23, "ωB97M-V on a cluster": -1.07}, {"member": "diamond, at a surface C atom", "r²SCAN+rVV10": -0.27, "CCSD(T) on a cluster": -0.07, "HSE06-D3(BJ)": -0.07, "rev-vdW-DF2": -0.31, "RPBE": -0.36, "ωB97M-V on a cluster": -0.05}], "agreement": {"margin": 0.03, "all methods but CCSD(T) on a cluster and RPBE and ωB97M-V on a cluster": {"on_each_member's_sign": {"agree": 3, "disagree": 0}, "on_each_pair's_order": {"agree": 3, "disagree": 0}}, "all methods": {"on_each_member's_sign": {"agree": 3, "disagree": 0}, "on_each_pair's_order": {"agree": 3, "disagree": 0}}, "HSE06-D3(BJ) against r²SCAN+rVV10": {"on_each_member's_sign": {"agree": 3, "disagree": 0}, "on_each_pair's_order": {"agree": 3, "disagree": 0}, "mean_difference": 0.13, "mean_absolute_difference_as_percent_of_the_mean_size": 13.2, "mean_absolute_difference_in_changes_between_members_as_percent_of_their_mean_size": 9.8}, "rev-vdW-DF2 against r²SCAN+rVV10": {"on_each_member's_sign": {"agree": 3, "disagree": 0}, "on_each_pair's_order": {"agree": 3, "disagree": 0}, "mean_difference": -0.113, "mean_absolute_difference_as_percent_of_the_mean_size": 11.5, "mean_absolute_difference_in_changes_between_members_as_percent_of_their_mean_size": 13.0}, "CCSD(T) on a cluster against r²SCAN+rVV10": {"on_each_member's_sign": {"agree": 3, "disagree": 0}, "on_each_pair's_order": {"agree": 3, "disagree": 0}, "mean_difference": 0.103, "mean_absolute_difference_as_percent_of_the_mean_size": 10.5, "mean_absolute_difference_in_changes_between_members_as_percent_of_their_mean_size": 12.2}, "RPBE against r²SCAN+rVV10": {"on_each_member's_sign": {"agree": 3, "disagree": 0}, "on_each_pair's_order": {"agree": 3, "disagree": 0}, "mean_difference": -0.09, "mean_absolute_difference_as_percent_of_the_mean_size": 9.2, "mean_absolute_difference_in_changes_between_members_as_percent_of_their_mean_size": 6.5}, "ωB97M-V on a cluster against r²SCAN+rVV10": {"on_each_member's_sign": {"agree": 3, "disagree": 0}, "on_each_pair's_order": {"agree": 3, "disagree": 0}, "mean_difference": 0.127, "mean_absolute_difference_as_percent_of_the_mean_size": 12.9, "mean_absolute_difference_in_changes_between_members_as_percent_of_their_mean_size": 13.8}}}]}